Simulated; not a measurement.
{"formula": "Li5AgCl6", "space_group": "C2/m", "property": "Bader charges", "method": {"name": "r²SCAN, with Bader's analysis of the density", "program": "our DFT code", "known_error": "In our tests on over 100 crystals, our DFT code's and VASP's mean charges of an element differed by 0.01 e in the median, and by about 0.3 e at most, in perchlorates, where our DFT code's match a calculation with all the electrons."}, "notes": ["A Bader charge is not an oxidation state: in a salt it's usually smaller, and in an alloy it also counts how the atoms share the space.", "Our own script averages the atoms' charges, and gives any maximum of the density on a bond between two like atoms of a non-metal or metalloid to those atoms.", "The remaining notes are on the crystal's structure and ground state.", "r²SCAN puts Cu's and Ag's filled d levels too high, so such a compound's gap is typically 1 to 2 eV too narrow, and can close."], "structure": {"cell": {"a": 6.397, "b": 11.073, "c": 6.383, "beta": 109.64}, "sites": [["Li", "2a", 0, 0, 0], ["Li", "4g", 0, 0.3348, 0], ["Li", "4h", 0, 0.1684, 0.5], ["Ag", "2d", 0, 0.5, 0.5], ["Cl", "4i", 0.2393, 0, 0.7639], ["Cl", "8j", 0.2395, 0.1745, 0.2453]], "relaxed_in": "r²SCAN", "starting_structure": "a calculated one from the Alexandria database"}, "values": {"mean_charges_e": {"Li": 0.92, "Ag": 0.61, "Cl": -0.87}, "mean_basin_volumes_Å3": {"Li": 3.7, "Ag": 18.4, "Cl": 29.3}}, "ground_state": {"method": "r²SCAN", "program": "our DFT code", "energy_above_hull_meV_per_atom": 15, "magnetic_order": "none"}, "run_times": {"this_property": ["Our DFT code, r²SCAN single point with Bader charges (12 atoms, 192 k-points): 24 s on 4 vCPUs (Intel Xeon)."]}}